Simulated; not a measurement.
{"formula": "BaLa2ZnS5", "space_group": "I4/mcm", "property": "point defect", "of": {"defect": "V on Zn's site"}, "method": {"name": "HSE06 supercell at one k-point, with the atoms held where r²SCAN left them after a search in PBEsol, and corrected for its size", "program": "VASP 6.6.1, with our DFT code for the band gap and the permittivities, and pydefect 0.10.1 for the correction", "known_error": "Twelve levels of V to Ni in five semiconductors, none an oxide or halide, lay 0.2 eV too near the valence band on average and up to 0.75."}, "notes": ["Charges from +3 to −3 were calculated, in a supercell of 72 atoms whose images lie 11.3 Å apart. There, at one mean-value k-point, away from Γ, VASP relaxed 33 defect structures with PBEsol, and then, with r²SCAN, the best at each charge that the defect held. A relaxation stops, often at its first step in the second functional, once it is predicted to gain under 4 meV more in the first or 8 meV in the second, and that gain is counted. One that runs out of steps may have up to 50 meV left. The size correction (after Kumagai and Oba) uses a static permittivity of 20 to 22 by axis.", "VASP then ran HSE06 on five of the defect's structures and on the perfect cell, with the atoms held. Those are the states that were stable in r²SCAN or might become so, with any other spin that lay lowest in PBEsol but that neither of the two could hold, and the hybrid hasn't tested any other charge. The valence-band top is the perfect cell's highest level, moved by r²SCAN's step from its k-point to the true top, and the gap of 2.3 eV is HSE06's by our DFT code.", "Only the nearest neighbours are listed, so longer bonds may be left out.", "The remaining notes are on the crystal's structure and ground state.", "The gap in r²SCAN is typically 20 to 30% too narrow, by our tests."], "values": {"host_band_gap_eV": 2.33, "stable_charges": [2, 1, 0], "further_charges_may_be_stable": true, "transition_levels": [{"charges": "+2/+1", "above_valence_band_eV": 0.31, "below_conduction_band_eV": 2.02}, {"charges": "+1/0", "above_valence_band_eV": 1.51, "below_conduction_band_eV": 0.82}]}, "structure": {"cell": {"a": 8.009, "c": 13.671}, "sites": [["Ba", "4a", 0, 0, 0.25], ["La", "8h", 0.1632, 0.6632, 0], ["Zn", "4b", 0, 0.5, 0.25], ["S", "4c", 0, 0, 0], ["S", "16l", 0.1495, 0.6495, 0.3633]], "relaxed_in": "r²SCAN", "starting_structure": "a measured one from the Crystallography Open Database"}, "ground_state": {"method": "r²SCAN", "program": "our DFT code", "energy_above_hull_meV_per_atom": 0, "magnetic_order": "none"}, "notes_on_the_results": {"notes": ["As the Fermi level rises through the gap, the defect's charge goes from +2 to +1, then 0. (+2/+1) lies 0.31 eV above the valence-band top and 2.02 eV below the conduction-band bottom. (+1/0) lies 1.51 eV above the valence-band top and 0.82 eV below the conduction-band bottom. No negative state was found to be stable in the gap.", "Counting from the valence-band top, the study from r²SCAN's energies, in the same gap, has (+3/+2) at 0.35 eV; (+2/+1) at 0.81 eV; (+1/0) at 1.47 eV.", "At a charge of +2, with one unpaired electron and 87% of the atoms' spin on one V, it has 4 S at 2.19 Å, where Zn had 4 S at 2.29 Å. At a charge of +1, with two unpaired electrons and 94% of the atoms' spin on one V, it has 4 S at 2.27 Å, where Zn had 4 S at 2.29 Å. At a charge of 0, with three unpaired electrons and 91% of the atoms' spin on one V, it has 4 S at 2.31 Å, where Zn had 4 S at 2.29 Å.", "At a charge of −1 the run of a structure that isn't among the stable ones in r²SCAN didn't finish soundly, and is left out.", "Where V has a partly filled d or f shell, its levels are less sure, since its structures and spins come from semilocal functionals, and a hybrid too can misplace such a shell. At a charge of −1 a state with four unpaired electrons lay lowest in PBEsol, but had some of its charge in a band. So the one that was kept, with no unpaired electrons, may be an excited state, and that charge more stable than it seems. Much of the conduction-band bottom lies on La, whose 4f levels r²SCAN misplaces, so the defect's levels are less sure than usual."]}, "run_times": {"this_property": ["Our DFT code, r²SCAN single point (18 atoms, 3×3×3 k-mesh): 11 s on 4 vCPUs (AMD EPYC).", "Our DFT code, HSE06 single point with band energies (18 atoms, 3×3×3 k-mesh, bands at 1 k-point): 1.8 min on 16 vCPUs (AMD EPYC).", "Our DFT code, r²SCAN single point with band energies (18 atoms, 75 k-points, bands at 4 k-points): 19 s on 4 vCPUs (AMD EPYC).", "Our DFT code, r²SCAN DFPT Γ-point phonons, permittivity and Born charges with their ground state (18 atoms, 32 k-points, further k-points of its own for the field's response): 43 s on 16 vCPUs (AMD EPYC).", "pydefect, finite-size charge corrections, 39 runs: 2 to 4 s each on 4 vCPUs, summing to 2.0 min.", "Its runs, timed or not, include those on the perfect crystal, and the semilocal search for the defect's structures."]}}